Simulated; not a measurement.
{"formula": "Pu4Sb2AsN2", "space_group": "C2/m", "property": "electric field gradients and quadrupole couplings", "method": {"name": "r²SCAN", "program": "dft", "known_error": "In our tests on 74 crystals, none a known magnet or with a U, 83 quadrupole couplings lay typically 10% from the measured ones, but small ones can be far off, and in four salts with nearly degenerate d orbitals Fe's Mössbauer splittings were mostly 1.6 to 3 times too large."}, "notes": ["The gradients are for atoms at rest. Vzz is the tensor's principal value of largest size. A coupling is the size of eQVzz/h, for the isotope's tabulated quadrupole moment Q (Stone, IAEA, INDC(NDS)-0833, 2021). A site's number counts its element's sites in the structure's order.", "Spin–orbit coupling is left out, which can move the gradients at and beside Pu and Sb. In our tests it moved some heavy elements' by next to nothing, and Bi's in Bi₂Se₃ by over half.", "The gradients are those of the magnetic state, whose order, uneven filling of the orbitals or slight distortion can give a site a gradient or an asymmetry that the structure's symmetry forbids. Where it makes a site's atoms differ, the largest is given. An NQR line leaves out the hyperfine field of that order, which would split it.", "The remaining notes are on the crystal's structure and ground state.", "A partly filled 5f shell has several states in r²SCAN, and a calculation can end in one that is up to 0.1 eV per atom above the lowest, with another gap and another ranking of the magnetic orders. In our tests, r²SCAN's volumes for metals with moments on plutonium ran from 6% too small to 10% too large.", "The ground state's moments on plutonium are the spins alone, without the orbital moments that spin–orbit coupling brings. The real moments on plutonium, and their order, may be quite different, and in many such metals they vanish.", "DFT can miss strong correlation in the 5f bands of plutonium, so the real states at the Fermi level may be quite different.", "r²SCAN can give a metal moments that are too large, or that the real one lacks, and can choose the wrong order."], "caution": "Some of these results are doubtful; see the notes after them.", "structure": {"cell": {"a": 15.55, "b": 3.993, "c": 7.253, "beta": 112.29}, "sites": [["Pu", "4i", 0.214, 0, 0.16], ["Pu", "4i", 0.4626, 0, 0.2463], ["Sb", "4i", 0.1323, 0, 0.5239], ["As", "2a", 0, 0, 0], ["N", "4i", 0.3213, 0, 0.0191]], "relaxed_in": "r²SCAN", "starting_structure": "a calculated one from the Alexandria database"}, "values": {"sites": {"Pu1": {"Vzz_1e21_V_per_m2": null}, "Pu2": {"Vzz_1e21_V_per_m2": null}, "Sb": {"Vzz_1e21_V_per_m2": -7.21, "asymmetry": 0.37, "isotope": "121Sb", "quadrupole_coupling_size_MHz": 94.6, "highest_NQR_line_MHz": 27.7}, "As": {"Vzz_1e21_V_per_m2": 15.2, "asymmetry": 0.03, "Vzz_axis": "at 72° to its shortest bond (to Pu)", "isotope": "75As", "quadrupole_coupling_size_MHz": 114, "highest_NQR_line_MHz": 57.2}, "N": {"Vzz_1e21_V_per_m2": -0.36, "asymmetry": 0.37, "isotope": "14N", "quadrupole_coupling_size_MHz": 0.178, "highest_NQR_line_MHz": 0.151}}}, "ground_state": {"method": "r²SCAN", "program": "dft", "energy_above_hull_meV_per_atom": 12, "magnetic_order": "antiferromagnetic"}, "notes_on_the_results": {"notes": ["In 10²¹ V/m², Vzz comes out as +18.3 (asymmetry 0.26) at Pu1 and +19.4 (asymmetry 0.37) at Pu2. That isn't given as a value, since the f shell may be partly filled, and this calculation can't be relied on for which of its orbitals are filled.", "By Löwdin's projections, As's p orbital along the axis of Vzz holds 1.07 electrons, and the two across it 1.23 each on average. These counts move charge from anions to cations, so they compare only between sites with like neighbours, and to about 0.03 electron. In our tests an imbalance of under 0.2 electron followed the gradient poorly.", "At Sb and N, a coarser mesh of k-points may change the gradient by up to a quarter, or by 0.04 × 10²¹ V/m² where it is small.", "The remaining notes are on the crystal's structure and ground state.", "Spin–orbit coupling takes the ground state's density of states at the Fermi level from 0.63 to 0.82 per eV per atom. So large a change may come from a sharp peak, and is then unreliable."]}, "run_times": {"this_property": ["r²SCAN single point with electric field gradients, 2 runs (18 atoms, spin-polarised): 89 s (240 k-points) and 2.9 min (504 k-points) on 16 vCPUs (AMD EPYC).", "r²SCAN single point (18 atoms, 240 k-points, spin-polarised): 1.8 min on 16 vCPUs (AMD EPYC).", "Together these used 98 vCPU-minutes."]}}